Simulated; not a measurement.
{"formula": "SmCo2P2", "space_group": "I4/mmm", "property": "optical response and colour of a metal", "method": {"name": "r²SCAN", "program": "our DFT code", "known_error": "In our tests on 21 metals, its reflectance near 633 nm missed the measured one by 4 percentage points in the median, but by 19 to 28 in copper, TiN and AuAl₂, and in an earlier test by 38 in VN."}, "notes": ["The spectrum is that of independent particles, without local fields or spin–orbit coupling. The free electrons' damping isn't calculated, but taken as 0.1 eV. The transitions between bands are smeared by 0.1 eV, and their lifetimes, which would smooth peaks and dips, are left out.", "A reflectance is a flat surface's at normal incidence, and the colour is that of its mirror reflection in daylight. They and ε are means over polarisations. The film is free-standing and has that mean ε, and the sunlight is AM1.5G. The sphere is far smaller than the wavelength, and a value for a range is a mean over photon energy.", "These are the figures of the magnetic order that is given, and can change much with that order. The plasma energy and colour can be far off if the moments are false. The 4f electrons of Sm are held in the core, so every transition from or to them is missing.", "The lowest plasmon is taken as the first energy at which ε₁ rises through zero with an ε₂ under 2, or under 5 if that zero is sharp. The strongest peak of energy loss can lie far higher. Over 8 eV ε₁ often grazes zero, so the plasmon can be many eV wide, and another zero could have counted. Its energy hasn't been tested against measurement.", "The remaining notes are on the crystal's structure and ground state.", "Sm is calculated as trivalent, with its 4f electrons held in the core, so their moment and levels are left out. Its PAW file is pslibrary's, regenerated with an added f projector that was set by agreement with VASP.", "r²SCAN can give a metal moments that are too large, or that the real one lacks, and can choose the wrong order."], "caution": "The crystal's structure or ground state is in some doubt; see the notes after the results.", "structure": {"cell": {"a": 3.876, "c": 9.484}, "sites": [["Sm", "2a", 0, 0, 0], ["Co", "4d", 0, 0.5, 0.25], ["P", "4e", 0, 0, 0.367]], "relaxed_in": "r²SCAN", "starting_structure": "a calculated one from the Materials Project"}, "values": {"unscreened_plasma_energy_of_free_electrons_eV": 3.53, "least_unscreened_plasma_energy_over_polarisations_eV": 3.23, "polarisation_of_plasmon_and_onset": "along c", "lowest_plasmon_eV": 18.73, "interband_onset_eV": null, "reflectance_percent": {"450 nm": 43, "550 nm": 48, "633 nm": 48, "650 nm": 49}, "permittivity_at_633_nm": {"ε1": 4.2, "ε2": 17}, "interband_ε2": {"0.5 eV": 24, "0.75 eV": 20, "1 eV": 18, "1.25 eV": 27, "1.5 eV": 22, "2 eV": 16, "3 eV": 10, "5 eV": 9.7}, "colour_CIELAB": {"L*": 75, "a*": -1, "b*": 5, "C*": 5}, "sunlight_absorbed_by_an_opaque_piece_percent": 49, "daylight_through_a_10_nm_film_percent": 27, "width_of_hyperbolic_range_eV": 0.0, "absorption_of_a_small_sphere_in_water_um2_per_um3": {"400 to 700 nm": 16, "700 to 1350 nm": 5.2}, "mean_interband_ε2_from_800_to_2500_nm": 21}, "ground_state": {"method": "r²SCAN", "program": "our DFT code", "energy_above_hull_meV_per_atom": 0, "magnetic_order_without_4f_moments": "antiferromagnetic", "kind_of_order_is_decided_in_this_method": false}, "notes_on_the_results": {"notes": ["The free electrons' plasma energy is 3.53 eV (3.2 across c and 4.1 along c). The plasmon is given for light polarised along c, where the crystal conducts best. That polarisation's ε₁ first rises through zero at 1.03 eV, but with an ε₂ of 21 that is too damped to count as a plasmon. The lowest zero that is sharp, or has little loss, is the plasmon at 18.73 eV.", "Up to 8 eV, the mean ε₂ of the transitions between bands has a local peak of 27 at 1.3 eV. For light polarised along c, the ε₂ of the transitions between bands is already over 1 at 0.3 eV, the lowest energy that is looked at, so no onset is given. A clear window, in which it stays under 1 just above the plasmon, is looked for only where the plasmon lies under 5 eV.", "At 633 nm, by axis, ε is 7.5 + 17i across c and −2.2 + 15i along c. Depending on the polarisation, it reflects 46% across c and 52% along c, a contrast of 6 points.", "The absorption of a small sphere of it in water has no strong, clear peak between 0.5 and 5 eV, but rises to 37 μm² per μm³ by 5 eV. The sphere's plasmon needs ε₁ near −3.5 and a small ε₂.", "From 1.29 eV to 2.36 eV, ε₁ is negative for one polarisation and positive for another, and that is the widest of several such stretches. But to count as hyperbolic it has to be larger in size than ε₂ in both, and no such range is 0.05 eV wide. Within that stretch it comes nearest at 1.80 eV, where ε is 5.9 + 18i across c and −3.5 + 19i along c.", "The remaining notes are on the crystal's structure and ground state.", "Learned potentials relaxed some other structures of this formula and put them higher, and DFT didn't calculate them, so one may still be lower.", "The magnetic order is undecided, since the lowest states are too close to rank with confidence."]}, "run_times": {"this_property": ["Our DFT code, r²SCAN single point with independent-particle optics (10 atoms, 600 k-points, 75 empty bands, spin-polarised): 49 min on 4 vCPUs (AMD EPYC)."]}}